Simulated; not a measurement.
{"formula": "Mg5ZnO6", "space_group": "C2/m", "property": "large polarons", "method": {"name": "r²SCAN, by Fröhlich's model and Feynman's solution of it, from the band masses, the Born charges and the vibrations at Γ", "program": "dft", "known_error": "In our tests on six simple semiconductors and halides, the electrons' coupling lay within 20% of the value that follows from measurements in five (listed by Devreese, arXiv:cond-mat/0004497) and was half of it in CuCl (whose measured phonon we took from memory), and holes, edges of d or f bands and compounds of Pb, Bi or Po weren't tested."}, "notes": ["Masses are in electron masses, at the polar phonons' energy from each band edge, and α is the Fröhlich coupling. The model leaves out short-range forces, which can trap a carrier whatever its α.", "Here k is in the reciprocal vectors of the cell that is given.", "The remaining notes are on the crystal's structure and ground state.", "The gap in r²SCAN is typically 20 to 30% too narrow, by our tests."], "caution": "Some of these results are doubtful; see the notes after them.", "structure": {"cell": {"a": 5.164, "b": 8.94, "c": 5.163, "beta": 109.51}, "sites": [["Mg", "2a", 0, 0, 0], ["Mg", "4g", 0, 0.3346, 0], ["Mg", "4h", 0, 0.1669, 0.5], ["Zn", "2d", 0, 0.5, 0.5], ["O", "4i", 0.2467, 0, 0.7535], ["O", "8j", 0.2472, 0.1687, 0.2479]], "relaxed_in": "r²SCAN", "starting_structure": "a calculated one from the Alexandria database"}, "values": {"electron_frohlich_coupling": 1.7, "electron_polaron_binding_meV": 144, "electron_polaron_mass_m_e": 0.49, "hole_frohlich_coupling": 3.71, "hole_polaron_binding_meV": 325, "hole_polaron_mass_m_e": 4.5, "mean_longitudinal_polar_phonon_meV": 83}, "ground_state": {"method": "r²SCAN", "program": "dft", "energy_above_hull_meV_per_atom": 15, "magnetic_order": "none"}, "notes_on_the_results": {"notes": ["ε∞ is 3.23 and ε₀ is 11.4, and 1/ε∞ − 1/ε₀, as a mean over directions, is 0.221. The longitudinal polar modes that screen most lie at about 86 meV.", "Electrons, at Γ: the conductivity mass is 0.36, and α uses ⟨√m⟩² = 0.36. Summed over the polar modes, α is 1.70, and with a mean phonon of 83 meV the length √(ħ/2mω) is 11.4 Å. The polaron is bound by 144 meV, and its mass is 0.49.", "Holes, at the zone-boundary point k = (0, 1, 0): the conductivity mass is 1.4, and α uses ⟨√m⟩² = 1.7. Summed over the polar modes, α is 3.71, and with a mean phonon of 83 meV the length √(ħ/2mω) is 5.2 Å. The polaron is bound by 325 meV, and its mass is 4.5. With the band's anisotropy, the coupling is taken to add to the polaron's mass as α = 4.55 would in a round band. By direction and band, the masses run from about 0.76 to 5.5 or more, so one mass stands for them only roughly. So heavy a carrier, with so short a length, may really be a small polaron, which this model doesn't describe."]}, "run_times": {"this_property": ["r²SCAN DFPT Γ-point phonons, permittivity and Born charges with their ground state (12 atoms, 84 k-points, 84-point k-mesh for the density and further k-points of its own for the field's response): 22 s on 16 vCPUs (AMD EPYC).", "r²SCAN single point with band energies, 2 runs (12 atoms, 84 k-points, bands at 105 k-points): 8 to 10 s each on 4 vCPUs (AMD EPYC).", "Together these used 7.1 vCPU-minutes."]}}